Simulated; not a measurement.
{"film": "amorphous In–Ga–Zn oxide (In:Ga:Zn = 1:1:2)", "defect": "one added H", "method": "Plane-wave PAW DFT in VASP 6.6.1, with the potentials In_d, Ga_d_GW, Zn, O and H, at 450 eV, in a periodic amorphous cell of about 72 metal atoms, made self-consistent at the one k-point (¼, ¼, ¼). Each run begins with a rough one in PBEsol, which in a charged cell gives a BRMIX warning, as it starts from neutral atoms. Every run is a single point at a structure that r²SCAN relaxed in our DFT code, in a cell that a learned potential had quenched. A defect's structure is a minimum from a search about one site. It needn't be the lowest there, nor its charge the stable one. The cell has one defect for about 100 O, and a uniform background cancels any charge. Its O are matched to the perfect film's by the least movement, which also names any vacant site, and a distance from the defect is from the nearest of that site and its H. r²SCAN and LAK are meta-GGAs, and HSE06 is a screened hybrid. A shift is a core electron's binding energy, as XPS sees it, less its element's mean in the perfect cell. An initial-state shift has no hole, and is that of the depth of r²SCAN's 1s level, for the metals too. A shift with the hole comes from the cost in total energy of taking an electron from one atom's O 1s, In 3d, Ga 2p or Zn 2p shell and out of the cell, while the valence electrons relax, without spin, and the atoms and the other core electrons are held. That cost less the 1s level's depth is set against its mean over eight O, or two atoms of that metal, drawn at random from the perfect cell, and the difference is added to the initial-state shift. A defect's cell is aligned with the perfect one on the levels of the half of the atoms that lie furthest from the defect. The atoms described are any hydroxyl's O, the nearest metal to any H on metal and, where electrons are trapped, the nearby metal or pair of metals whose spheres gain most s electrons in r²SCAN. Beside an H, those must also match the metals that hold the electrons in our DFT code. If that leaves no O or no metal, the most changed one is added, which is that within 4 Å whose 1s level the defect moves most, up or down. In, Ga and Zn count as bonded to O within 2.65, 2.35 and 2.5 Å, and to H within 2.45, 2.2 and 2.25, and H to O within 1.3.", "film's_making": "The film is modelled by 8 cubic, periodic and stoichiometric cells of 162 atoms, with no surface and no hydrogen of their own. A learned potential cooled each from a melt, at 30 K/ps from 1,900 to 700 K, at no pressure. Most compositions were cooled more slowly, but those like this one then tend to crystallise. r²SCAN relaxed the cells to zero pressure, though a cube keeps a shear stress of about 1 GPa, and aged them: it put a vacancy (neutral, and +2) or a proton at each O, or a hydride beside each metal atom, relaxed, undid that and relaxed again, and kept any form that was over 0.04 eV lower with no O–O or metal–metal bond. A wider search can still find lower ones. A sputtered or ALD film isn't made so, and its structure may differ.", "known_errors": "An initial-state shift can have the wrong sign beside a defect: in our first 450 or so defects, r²SCAN's hole added 0.4 to 1.0 eV at a hydroxyl, and took 0.3 to 1.0 eV from a metal with trapped electrons, 0.2 ± 0.1 from a hydride's metal and 0.1 ± 0.2 from an O beside a vacancy. Beside a charged defect that was alone, with no free carriers, the shifts would be roughly 0.2 eV higher for each positive charge and lower for each negative one, which can be 100% of them, and that isn't added. The few drawn atoms leave the zero of the shifts with a hole unsure by about 0.04 eV, or 8% of a shift of 0.5 eV. In five defects' cells, a cutoff of 600 eV or four k-points moved r²SCAN's shifts by at most 0.01 eV, or 2% of their mean size. Between gases, such shifts were within about 5% of those of PySCF with all electrons, though each metal had only two or three gases. No larger cell was tried, and no second code has repeated a film.", "lab_check": "Against hydroxyls' measured O 1s shifts in eight crystalline hydroxides and oxyhydroxides, r²SCAN's were 14% (0.16 eV) off on average, mostly too small, which passes our bar of 25%. LAK's and HSE06's were 12% off. In amorphous InGaZnO₄, ZnGa₂O₄ and ZnAl₂O₄, seven separations of O 1s from a metal's line, less the same in that metal's own oxide, were 92% (0.23 eV) off in r²SCAN, which misses that bar, though the sources themselves scatter by 0.1 to 0.3 eV. The shifts of metal–metal bonds in GaSe and InSe had the right sign and were 33% too small, but are too few for a test. No shift at a vacancy or a hydride was checked.", "series": "XPS shifts: added H atoms in amorphous In–Ga–Zn oxide (In:Ga:Zn = 1:1:2)", "cell": {"name": "cell 3, site 120", "atoms_with_no_defect": "In18 Ga18 Zn36 O90", "side_Å": 12.61, "film's_density_g/cm³": 5.67}, "charge": "+1", "hydrogen_is": "a hydroxyl", "atoms_within_4_Å_of_the_defect_or_described_below,_by_their_numbers_in_this_cell,_xyz_in_Å": "H 162: 0.00 0.00 0.00; O 76: -0.55 0.55 -0.60; O 82: 0.77 -1.04 1.26; Zn 38: 0.73 1.91 -1.10; O 83: 2.26 0.63 -1.03; Zn 53: -2.19 1.28 0.40; Zn 44: -0.50 -0.12 -2.55; In 10: 0.93 -2.51 -0.29; O 120: 0.35 -1.73 -2.13; In 12: -1.00 -0.85 2.51; O 138: -1.38 1.18 2.24; O 121: -2.52 -1.23 1.05; Ga 34: 2.20 -0.75 2.45; O 160: -1.62 3.13 -0.25; O 92: 0.76 1.36 -3.21; Ga 22: -2.57 -2.64 -0.13; O 125: -1.00 -3.58 -0.08; O 147: -3.60 0.73 -0.98; Ga 28: 3.73 0.78 0.05; O 108: 2.95 -2.28 -0.84; Ga 19: 2.48 0.72 -2.84", "atoms": [{"line": "O 1s of atom 76", "is": "a hydroxyl's O", "neighbours_(and_how_many_O_each_metal_has)": "Zn at 1.93 Å (4 O), Zn at 2.05 Å (5 O), Zn at 2.06 Å (4 O); H at 0.984 Å", "from_the_defect_Å": 0.98, "in_the_perfect_film": "Zn at 1.92 Å (5 O), Zn at 1.98 Å (5 O), Zn at 2.01 Å (4 O), In at 2.19 Å (5 O)", "moved_from_there_Å": 0.39, "initial-state_shift_in_r²SCAN_eV": 0.54, "of_which_the_change_from_the_perfect_film_eV": 0.98, "shift_with_the_hole_eV": {"r²SCAN": 1.28, "LAK": 1.37, "HSE06": 1.28}}, {"line": "Ga 2p of atom 28", "is": "the most changed metal within 4 Å", "neighbours": "O at 1.82, 1.83, 1.84 and 1.85 Å; nearest metal Ga at 2.99 Å", "from_the_defect_Å": 3.81, "in_the_perfect_film": "O at 1.83, 1.84, 1.85 and 1.85 Å; nearest metal Ga at 3.02 Å", "moved_from_there_Å": 0.05, "initial-state_shift_in_r²SCAN_eV": -0.37, "of_which_the_change_from_the_perfect_film_eV": -0.29, "shift_with_the_hole_eV": {"r²SCAN": -0.22, "LAK": -0.29, "HSE06": -0.23}}], "other_atoms_within_4_Å": {"columns": "the atom (and its neighbours), its distance from the defect in Å, its initial-state shift in r²SCAN, and the change in that from the perfect film, in eV", "rows": ["O 82 (In2Ga) 1.81 0.08 0.21", "Zn 38 (4 O, was 5 O) 2.32 0.45 0.12", "O 83 (Ga2Zn, was InGa2Zn) 2.57 -0.15 -0.49", "Zn 53 (5 O) 2.57 -0.55 -0.22", "Zn 44 (4 O) 2.60 0.17 -0.05", "In 10 (6 O, was 5 O) 2.69 0.01 0.25", "O 120 (InZn2) 2.76 -0.50 -0.03", "In 12 (6 O) 2.83 -0.24 -0.09", "O 138 (InZn3) 2.89 -0.38 -0.10", "O 121 (InGa2, was InGa2Zn) 3.00 0.37 -0.16", "Ga 34 (4 O, was 5 O) 3.37 -0.04 0.08", "O 160 (GaZn2, was GaZn3) 3.53 -0.66 -0.32", "O 92 (Ga2Zn2) 3.57 0.24 -0.06", "Ga 22 (4 O) 3.69 0.15 0.03", "O 125 (InGaZn2, was GaZn2) 3.72 0.38 0.40", "O 147 (GaZn2, was GaZn3) 3.80 -0.46 -0.47", "O 108 (InGaZn) 3.82 0.00 0.17", "Ga 19 (4 O) 3.83 -0.31 -0.18"]}, "initial-state_shifts_in_r²SCAN_of_the_cell's_89_O_other_than_a_hydroxyl's": {"mean_change_from_the_perfect_film_of_the_10_within_4_Å_eV": -0.09, "greatest_eV": {"here": 0.78, "at_the_same_sites_in_the_perfect_film": 0.84}, "number_over_+0.8_eV": {"here": 0, "at_the_same_sites_in_the_perfect_film": 1}}, "rough_addition_to_the_shifts_beside_the_defect_if_it_were_alone,_with_no_background_or_free_carriers,_as_a_point_charge_in_the_film's_calculated_static_permittivity_eV": 0.23, "mean_seconds_for_one_hole_on_16_vCPUs,_with_the_last_two_starting_from_r²SCAN's_orbitals": {"the start in PBEsol": 260, "r²SCAN": 512, "LAK": 545, "HSE06": 2376}, "run_times": ["r²SCAN ground state, with core levels and field gradients, in VASP, 2 runs (162 to 163 atoms): 491 to 562 s each on 16 vCPUs (AMD EPYC, Intel Xeon).", "single points with a core hole in r²SCAN, then LAK, then HSE06, in VASP, 2 runs (163 atoms): 3,277 to 4,111 s each on 16 vCPUs (AMD EPYC, Intel Xeon).", "LAK ground state, with core levels and field gradients, in VASP (163 atoms): 971 s on 16 vCPUs (AMD EPYC).", "HSE06 ground state, with core levels and field gradients, in VASP (163 atoms): 2,248 s on 16 vCPUs (Intel Xeon)."]}